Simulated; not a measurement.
{"formula": "Mn3Pd7", "space_group": "C2/m", "property": "magnetic ground state among collinear orders", "method": {"name": "r²SCAN", "program": "dft", "known_error": "On metals of V to Ni other than oxides and halides in our tests, it told rightly whether a magnet has a net moment or is an antiferromagnet in 82 of 96, made strong magnets' net moments 14% too large on average, and gave moments to 13 of 22 that have no magnetic order. Its competing phases and elements may have used one too. Put on one zero, their energies agreed within 0.13 meV per atom in nine of ten, but about one magnetic run in fifty ended in another state."}, "notes": ["The moments are spins alone, and a site's is that within a sphere whose radius is about 0.4 of its atom's shortest bond.", "A label such as Mn1 counts that element's sites, in the structure's order.", "Plain r²SCAN's moments in the antiferromagnetic metals that we tested were about right where the measured ones are large, but 1 to 2 μB too high where those are about 2 μB or less. Plain r²SCAN also gives moments, small or large, to many metals that have no magnetic order."], "caution": "Some of these results are doubtful; see the notes after them.", "values": {"magnetic_order": "antiferromagnetic", "kind_of_order_is_decided_in_this_method": true, "net_moment_μB_per_formula_unit": 0.0, "site_moments_μB": {"Mn1": [4.19, -4.19], "Mn2": [4.15, -4.15], "Pd1": [0.13, -0.13], "Pd3": [0.09, -0.09], "Pd4": [0.08, -0.08]}, "list_of_orders": [{"order": "the ground state's order (spins opposed in all of the Mn2–Mn2 pairs at 3.03 Å, none of the Mn1–Mn2 pairs at 3.81 Å and none at 3.82 Å)", "energy_meV_per_magnetic_atom": -38}, {"order": "spins opposed in all of the Mn2–Mn2 pairs at 3.03 Å, half of the Mn1–Mn2 pairs at 3.81 Å and half at 3.82 Å", "energy_meV_per_magnetic_atom": -32}, {"order": "spins opposed in all of the Mn2–Mn2 pairs at 3.03 Å, all of the Mn1–Mn2 pairs at 3.81 Å and none at 3.82 Å", "energy_meV_per_magnetic_atom": -19.0}, {"order": "parallel spins", "energy_meV_per_magnetic_atom": 0}]}, "structure": {"cell": {"a": 14.05, "b": 3.941, "c": 5.501, "beta": 102.68}, "sites": [["Mn", "2a", 0, 0, 0], ["Mn", "4i", 0.1954, 0, 0.6119], ["Pd", "2c", 0, 0, 0.5], ["Pd", "4i", 0.2028, 0, 0.1146], ["Pd", "4i", 0.3949, 0, 0.6848], ["Pd", "4i", 0.4023, 0, 0.1879]], "relaxed_in": "r²SCAN", "starting_structure": "a calculated one from the Open Quantum Materials Database"}, "ground_state": {"method": "r²SCAN", "program": "dft", "energy_above_hull_meV_per_atom": 8}, "notes_on_the_results": {"notes": ["By their coarse meshes of k-points, the list's energies can be several meV off.", "Spins are opposed in all of the Mn2–Mn2 pairs at 2.93 Å and in none of the Mn1–Mn2 pairs at 3.83 Å. The spins form alternating (010) layers, 2.0 Å apart.", "This is the lowest state found from 13 collinear starts. The list's distances and energies, per Mn, are from rougher runs with fewer k-points, on the structure relaxed from parallel spins. With the two compared states relaxed and with the full k-points, this state lies 46 meV per Mn below parallel spins. The list leaves out further states, from −15.9 up."]}}